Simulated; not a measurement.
{"formula": "Sr2YRh4Sn3", "space_group": "P-4m2", "property": "surface energy and work function", "of": {"face": "(1 0 0)", "terminations": ["SrYRh2Sn, with SrRh2Sn2 at 2.24 Å beneath it as cut", "SrRh2Sn2, with SrYRh2Sn at 2.24 Å beneath it as cut"]}, "method": {"name": "r²SCAN on a slab", "program": "dft", "known_error": "In our r²SCAN tests, work functions were 0.2 eV too low on average and up to 0.7 (37 faces of 16 crystals), and five elements' mean surface energies within 21% of measurement; compounds' are untested."}, "notes": ["The surface stress is rough: in our test on one face of a metal, it went from 0.8 to 1.9 N/m with the mesh and the thickness.", "The slab's two sides differ, so its energy and stress are their means, and any pair of numbers is in the order of the terminations.", "The slab is bare and stoichiometric. A learned potential (PET-OMat) chose its cut and starting positions, from which r²SCAN relaxed it, with its middle held. A reconstruction may have been missed, and no other thickness was tried.", "The values leave out spin–orbit coupling."], "values": {"mean_surface_energy_J_per_m2": 1.08, "work_function_eV": [3.34, 3.63], "mean_tensile_surface_stress_averaged_over_directions_N_per_m": 1.2, "outer_atoms_move_out_from_slab_middle_A": [{"Sr": -0.04, "Y": 0.09, "Rh": {"least": -0.4, "greatest": -0.3}, "Sn": 0.25}, {"Sr": -0.01, "Rh": {"least": -0.33, "greatest": 0.01}, "Sn": 0.07}]}, "structure": {"cell": {"a": 4.485, "c": 11.36}, "sites": [["Sr", "2g", 0, 0.5, 0.267], ["Y", "1a", 0, 0, 0], ["Rh", "1c", 0.5, 0.5, 0.5], ["Rh", "1d", 0, 0, 0.5], ["Rh", "2g", 0, 0.5, 0.8575], ["Sn", "1b", 0.5, 0.5, 0], ["Sn", "2g", 0, 0.5, 0.6214]], "relaxed_in": "r²SCAN", "starting_structure": "a calculated one from the Alexandria database", "slab": {"atoms": 30, "thickness_A": 13.5, "surface_cell": {"a": 4.48, "b": 11.36, "gamma": 90.0}}}, "ground_state": {"method": "r²SCAN", "program": "dft", "energy_above_hull_meV_per_atom": 19, "magnetic_order": "none"}, "notes_on_the_results": {"notes": ["The cut breaks 11.8 Sr–Rh (3.47 Å), 9.8 Sr–Sn (3.42 to 3.77 Å), 5.9 Rh–Sn (2.63 to 2.77 Å), 3.9 Rh–Rh (3.17 Å), 3.9 Y–Sn (3.17 Å), 2.0 Sr–Y (3.77 Å) and 2.0 Y–Rh (2.77 Å) bonds per nm², for the two new faces together."]}, "run_times": {"this_property": ["The learned potential PET-OMat, first guess at the structure, which DFT may not use (10 atoms): 13 s on 4 vCPUs (AMD EPYC).", "The learned potential PET-OMat, screening and relaxations of candidate slabs, 3 runs (at most 112 atoms): from 34 s (1 face) to 4.6 min (13 faces) on 16 vCPUs, summing to 6.4 min.", "r²SCAN relaxation in a fixed cell, 5 runs (cell with vacuum): from 26 s (10 atoms, 81 k-points, 4 steps) to 3.5 min (30 atoms, 27 k-points, 5 steps) on 16 vCPUs (Intel Xeon), summing to 10 min.", "r²SCAN single point (10 atoms, 169 k-points, cell with vacuum): 91 s on 4 vCPUs (Intel Xeon).", "r²SCAN single point, 9 runs: from 31 s (10 atoms, 1,014 k-points) to 3.9 min (60 atoms, 35 k-points, cell with vacuum) on 16 vCPUs, summing to 14 min.", "Together these used 8.3 vCPU-hours.", "These runs were for 5 cuts of its faces together."]}}